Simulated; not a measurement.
{"material": "amorphous SiO₂/largely crystalline HfO₂ with an oxide layer of 50% Gd and 50% La", "family": "dipole layers between amorphous silica and largely crystalline hafnia", "design": {"dopant": "La", "codopant": "Gd", "share": 50}, "added_cations_1e14_per_cm2": {"Gd": 3.63, "La": 3.63}, "method": "Learned potentials made this structure. NEP89 quenched the two films, and PET-MAD relaxed them, and then, with every mass set to 25 u, melted the middle of the stack at 5000 K, held it at 3200 K for 4.5 ps, cooled it to 1400 K in 9 ps and then to 100 K, and relaxed it. r²SCAN in VASP at 420 eV (PAW, Γ point, dipole correction) then relaxed it for up to 12 steps, towards 0.12 eV/Å. Atoms tagged 0 stayed where the potentials put them, and those tagged 2 moved as one body. A threshold shift is the vacuum step of a blank, which is the same stack with a layer of HfO₂, less this stack's. The learned potential is poor for open 4f shells, so it melted Y in place of Gd, and only the DFT relaxation tells the two apart. There Gd is trivalent, with its 4f electrons held in the core, so their levels are left out of the gap. Our DFT code has no PAW file of Eu, Gd or Yb with 4f in the core, so VASP calculated these cells. The undoped ones are our DFT code's.", "check_against_measurements": "This method missed its check: for six elements, differences between mean shifts were 0.32 V off, where 0.25 was allowed and predicting no change gives 0.44. That supports a large change's direction, and not its size. The other quantities are unchecked. Measured with Gd alone, in other stacks: about −0.35 V from a cap of unknown dose, though +0.11 V without the gate's silicon overlayer (Caraveo-Frescas et al., Applied Physics Letters, 2012).", "limits": "There is no silicon channel, gate metal or fixed charge, and the layer was put at the interface by hand. The potentials have no explicit long-range electrostatics. PET-MAD's energies favour large dipoles more than r²SCAN's do, so it probably exaggerates differences between layers. The slab's free faces can set its gap. The melt's height is fixed by an assumed volume for each oxide, which the added thickness mostly repeats.", "note": "This is one small glass. Its step scatters from glass to glass by 0.6 to 1.2 V, depending on the layer, so only the mean of many is a prediction. A state's shares are of its weight inside VASP's PAW spheres, and another division would give other shares.", "zero_of_the_shifts": "The blank only adds HfO₂ to HfO₂, which should shift nothing, yet its vacuum step lies 0.26 ± 0.05 V from that of the stack with no layer, for an unknown cause. So the zero of these shifts is unsure by about that much, and those from the blank were mostly more negative than the measured ones.", "threshold_shift_of_all_cells_V": {"mean": -0.617, "standard_error": 0.077, "cells": 128, "mean_from_the_stack_with_no_layer": -0.352}, "r2SCAN": {"vacuum_step_hafnia_less_silica_eV": -0.616, "slab_gap_eV": 3.914, "highest_filled_state_shares": {"O": 0.9, "Si": 0.0, "Hf": 0.06, "La": 0.04, "Gd": 0.0}, "lowest_empty_state_shares": {"O": 0.16, "Si": 0.0, "Hf": 0.79, "La": 0.04, "Gd": 0.01}, "threshold_shift_V": -0.41, "largest_force_left_eV_per_angstrom": 0.311, "dopants": {"Gd": {"effective_coordination_number": 5.86, "oxygen_bond_angstrom": 2.323, "share_of_its_oxygens_on_Si": 0.42, "share_of_its_oxygens_on_Hf": 0.58}, "La": {"effective_coordination_number": 4.61, "oxygen_bond_angstrom": 2.392, "share_of_its_oxygens_on_Si": 0.38, "share_of_its_oxygens_on_Hf": 0.69}}, "Si_O_Si_bridges": 42, "oxygens_on_one_Si": 12, "O_O_bonds": 0}, "structure_from_the_learned_potentials": {"cell_angstrom": [10.5, 10.5, 29.0], "elements": "O Si O Si O O O O O O Si O Si O O O O Si O Si O O O Si O O Si O O O O Si Si Si O O Si O Si O O O O O O O Si Si Si O Si O Si Si O Si O O O O Si O Si Si O O O O O O Si O O Hf O O O O O O O Hf O O Hf O O Hf Hf Hf Hf O O O O O Hf O O O O O Hf O Hf Hf Hf O Hf O Hf Hf O O O Hf O Hf Hf O O O O Hf O O O O O O Hf O O Hf O O Hf O O Hf Hf O O O O La O O O O Gd O La O O Gd O Gd Gd La La O O O", "tags": "10001100010110110101101110011001111100011100111000100111100001000000010011211212221112221112221121211221212112211211211221221222211222112112221111111111111111111111", "positions_angstrom": [[3.254, 3.531, 12.228], [8.499, 0.38, 6.43], [6.005, 5.307, 8.022], [9.253, 5.872, 6.965], [5.636, 2.379, 11.704], [3.131, 0.948, 11.86], [2.183, 1.842, 8.211], [8.112, 10.235, 7.873], [0.698, 2.908, 6.29], [6.08, 9.072, 9.383], [9.8, 2.844, 7.138], [9.486, 6.01, 10.792], [0.985, 1.669, 9.327], [5.594, 0.103, 7.404], [1.252, 2.312, 13.278], [8.176, 1.862, 11.793], [1.512, 9.627, 7.879], [7.922, 7.444, 14.303], [10.091, 1.973, 8.474], [9.254, 7.276, 9.816], [7.029, 3.552, 9.841], [7.318, 10.379, 5.418], [6.767, 1.023, 9.687], [5.327, 6.409, 12.778], [6.261, 1.52, 14.612], [7.854, 5.862, 6.133], [1.434, 7.113, 6.116], [10.272, 7.312, 17.647], [2.529, 8.596, 9.894], [1.994, 0.681, 5.85], [9.397, 4.352, 7.504], [1.121, 9.22, 10.53], [8.766, 7.819, 17.183], [2.181, 2.215, 11.959], [9.258, 4.528, 13.054], [9.103, 7.123, 13.199], [5.011, 2.874, 6.215], [5.503, 6.865, 5.915], [4.252, 7.87, 5.923], [8.069, 8.135, 10.594], [0.902, 9.125, 12.128], [0.76, 0.251, 10.098], [9.069, 6.907, 8.228], [4.816, 9.271, 5.207], [10.466, 8.319, 9.843], [5.616, 7.341, 11.453], [4.714, 3.76, 11.56], [2.5, 8.381, 8.271], [2.096, 2.129, 6.606], [8.59, 2.023, 6.408], [6.498, 8.57, 10.87], [5.71, 4.23, 5.634], [5.738, 3.947, 8.898], [9.869, 5.857, 12.395], [6.504, 6.722, 13.896], [7.007, 2.189, 10.744], [1.371, 2.625, 10.583], [1.685, 7.072, 7.735], [0.053, 6.23, 5.997], [9.991, 10.393, 6.124], [1.025, 9.971, 6.349], [4.527, 4.092, 9.971], [6.66, 10.376, 8.586], [6.28, 5.552, 6.421], [3.852, 8.416, 7.39], [5.303, 1.534, 5.333], [3.381, 3.003, 6.181], [5.571, 2.79, 7.76], [1.128, 8.597, 5.521], [7.917, 9.063, 14.235], [5.718, 0.02, 5.78], [2.946, 6.941, 5.43], [5.268, 6.267, 18.437], [7.431, 0.065, 15.801], [6.42, 9.236, 21.973], [3.742, 7.382, 16.23], [1.207, 10.34, 20.101], [6.418, 3.99, 21.975], [8.394, 10.418, 20.172], [8.171, 3.663, 23.786], [8.17, 8.915, 23.786], [4.668, 5.104, 22.268], [4.484, 0.37, 20.14], [1.234, 5.538, 20.121], [1.123, 3.45, 17.91], [9.919, 9.238, 21.97], [1.177, 1.221, 23.733], [8.169, 10.352, 22.26], [1.66, 7.323, 16.761], [3.581, 2.589, 19.936], [6.228, 7.583, 19.623], [9.922, 1.263, 21.779], [4.671, 1.221, 23.732], [2.916, 3.991, 21.975], [1.254, 2.635, 19.82], [0.177, 1.59, 17.702], [4.67, 10.351, 22.261], [8.335, 2.237, 19.377], [1.167, 3.661, 23.793], [1.401, 6.243, 15.177], [1.051, 3.271, 15.889], [6.419, 6.514, 21.783], [2.919, 7.767, 23.365], [4.215, 4.598, 20.156], [2.919, 2.514, 23.36], [3.154, 6.284, 19.618], [9.92, 2.517, 23.361], [2.613, 5.43, 17.719], [3.84, 9.429, 15.806], [1.165, 8.914, 23.787], [1.169, 5.102, 22.268], [10.085, 1.251, 19.642], [8.702, 9.393, 16.914], [2.922, 1.268, 21.773], [6.284, 9.32, 18.87], [2.988, 9.564, 19.454], [4.665, 3.661, 23.789], [9.88, 6.12, 19.473], [4.396, 5.509, 16.641], [9.922, 3.986, 21.974], [8.162, 1.224, 23.73], [3.278, 10.155, 17.637], [1.175, 6.474, 23.737], [1.168, 10.354, 22.26], [8.038, 7.209, 18.517], [2.924, 6.517, 21.781], [2.918, 9.242, 21.978], [9.919, 6.513, 21.783], [8.171, 6.473, 23.738], [2.11, 7.84, 18.759], [6.655, 0.75, 19.387], [6.418, 1.264, 21.774], [4.67, 8.911, 23.786], [6.42, 7.765, 23.365], [5.646, 4.836, 12.334], [5.488, 2.5, 19.207], [9.92, 7.77, 23.362], [5.78, 9.544, 15.781], [5.99, 4.201, 16.626], [6.417, 2.516, 23.358], [8.171, 5.103, 22.266], [4.67, 6.471, 23.742], [3.117, 2.71, 18.013], [9.017, 0.998, 14.547], [3.731, 4.105, 15.412], [7.927, 3.017, 13.921], [3.789, 9.112, 13.772], [1.643, 8.961, 15.576], [9.938, 4.592, 18.26], [8.288, 6.992, 15.83], [2.091, 7.731, 13.524], [6.549, 9.79, 11.935], [0.95, 1.046, 15.473], [6.779, 1.204, 17.339], [3.817, 6.362, 13.274], [4.775, 0.396, 13.148], [0.961, 5.95, 12.585], [4.783, 2.255, 16.447], [1.953, 4.381, 14.16], [7.236, 4.018, 18.569], [8.955, 10.128, 12.49], [8.192, 5.361, 20.216], [4.286, 7.974, 20.114], [3.498, 0.914, 15.17]]}, "structure_after_r2SCAN": {"cell_angstrom": [10.5, 10.5, 29.0], "elements": "O Si O Si O O O O O O Si O Si O O O O Si O Si O O O Si O O Si O O O O Si Si Si O O Si O Si O O O O O O O Si Si Si O Si O Si Si O Si O O O O Si O Si Si O O O O O O Si O O Hf O O O O O O O Hf O O Hf O O Hf Hf Hf Hf O O O O O Hf O O O O O Hf O Hf Hf Hf O Hf O Hf Hf O O O Hf O Hf Hf O O O O Hf O O O O O O Hf O O Hf O O Hf O O Hf Hf O O O O La O O O O Gd O La O O Gd O Gd Gd La La O O O", "tags": "10001100010110110101101110011001111100011100111000100111100001000000010011211212221112221112221121211221212112211211211221221222211222112112221111111111111111111111", "positions_angstrom": [[3.332, 3.498, 12.183], [8.499, 0.38, 6.43], [6.005, 5.307, 8.022], [9.253, 5.872, 6.965], [5.687, 2.393, 11.62], [3.202, 0.937, 11.616], [2.183, 1.842, 8.211], [8.112, 10.235, 7.873], [0.698, 2.908, 6.29], [6.115, 9.057, 9.363], [9.8, 2.844, 7.138], [9.54, 5.934, 10.728], [0.983, 1.685, 9.318], [5.594, 0.103, 7.404], [1.362, 2.214, 13.191], [8.248, 1.953, 11.726], [1.512, 9.627, 7.879], [8.078, 7.462, 14.189], [10.091, 1.973, 8.474], [9.316, 7.24, 9.808], [7.065, 3.579, 9.786], [7.318, 10.379, 5.418], [6.8, 1.039, 9.661], [5.448, 6.406, 12.73], [6.422, 1.543, 14.442], [7.854, 5.862, 6.133], [1.434, 7.113, 6.116], [10.514, 7.398, 17.444], [2.562, 8.624, 9.888], [1.994, 0.681, 5.85], [9.397, 4.352, 7.504], [1.145, 9.242, 10.506], [9.004, 7.918, 17.024], [2.259, 2.189, 11.86], [9.541, 4.43, 13.019], [9.219, 7.014, 13.118], [5.011, 2.874, 6.215], [5.503, 6.865, 5.915], [4.252, 7.87, 5.923], [8.15, 8.12, 10.552], [0.926, 9.214, 12.103], [0.729, 0.257, 10.06], [9.069, 6.907, 8.228], [4.816, 9.271, 5.207], [10.545, 8.264, 9.845], [5.729, 7.32, 11.401], [4.784, 3.773, 11.537], [2.5, 8.381, 8.271], [2.096, 2.129, 6.606], [8.59, 2.023, 6.408], [6.598, 8.562, 10.834], [5.71, 4.23, 5.634], [5.738, 3.947, 8.898], [10.017, 5.788, 12.308], [6.627, 6.741, 13.845], [7.069, 2.222, 10.692], [1.371, 2.658, 10.551], [1.685, 7.072, 7.735], [0.053, 6.23, 5.997], [9.991, 10.393, 6.124], [1.025, 9.971, 6.349], [4.542, 4.138, 9.964], [6.66, 10.376, 8.586], [6.28, 5.552, 6.421], [3.852, 8.416, 7.39], [5.303, 1.534, 5.333], [3.381, 3.003, 6.181], [5.571, 2.79, 7.76], [1.128, 8.597, 5.521], [8.119, 9.075, 14.08], [5.718, 0.02, 5.78], [2.946, 6.941, 5.43], [5.576, 6.316, 18.15], [7.6, 0.098, 15.609], [6.692, 9.288, 21.692], [3.955, 7.425, 15.99], [1.464, 10.391, 19.845], [6.69, 4.042, 21.694], [8.649, 10.452, 19.907], [8.442, 3.715, 23.504], [8.442, 8.967, 23.505], [4.94, 5.156, 21.987], [4.766, 0.36, 19.904], [1.504, 5.588, 19.847], [1.328, 3.49, 17.738], [10.191, 9.29, 21.689], [1.448, 1.273, 23.452], [8.44, 10.404, 21.979], [1.892, 7.326, 16.597], [3.811, 2.674, 19.729], [6.475, 7.647, 19.387], [10.194, 1.315, 21.498], [4.942, 1.273, 23.451], [3.188, 4.043, 21.694], [1.45, 2.686, 19.626], [0.386, 1.643, 17.511], [4.942, 10.403, 21.98], [8.55, 2.277, 19.139], [1.439, 3.713, 23.512], [1.501, 6.291, 15.022], [1.28, 3.276, 15.75], [6.691, 6.566, 21.502], [3.19, 7.819, 23.084], [4.504, 4.674, 19.894], [3.19, 2.566, 23.079], [3.411, 6.338, 19.358], [10.191, 2.569, 23.08], [2.903, 5.52, 17.474], [4.016, 9.462, 15.611], [1.437, 8.966, 23.506], [1.441, 5.154, 21.986], [10.296, 1.282, 19.413], [8.93, 9.484, 16.716], [3.194, 1.32, 21.492], [6.551, 9.37, 18.62], [3.244, 9.612, 19.23], [4.937, 3.713, 23.508], [10.126, 6.178, 19.233], [4.69, 5.586, 16.367], [10.194, 4.038, 21.693], [8.434, 1.276, 23.449], [3.563, 10.256, 17.438], [1.447, 6.526, 23.456], [1.44, 10.406, 21.979], [8.323, 7.327, 18.391], [3.196, 6.569, 21.5], [3.19, 9.294, 21.697], [10.191, 6.565, 21.502], [8.443, 6.525, 23.457], [2.369, 7.908, 18.546], [6.888, 0.781, 19.15], [6.689, 1.316, 21.493], [4.942, 8.963, 23.505], [6.692, 7.817, 23.084], [5.765, 4.821, 12.301], [5.676, 2.517, 18.963], [10.191, 7.822, 23.081], [5.946, 9.594, 15.552], [6.302, 4.24, 16.309], [6.689, 2.568, 23.077], [8.443, 5.155, 21.984], [4.941, 6.523, 23.461], [3.316, 2.826, 17.844], [9.137, 1.072, 14.427], [3.953, 4.155, 15.238], [7.954, 3.167, 13.934], [3.936, 9.118, 13.586], [1.85, 8.997, 15.459], [10.183, 4.676, 18.003], [8.441, 7.055, 15.73], [2.19, 7.764, 13.387], [6.663, 9.802, 11.862], [1.087, 1.03, 15.332], [6.998, 1.246, 17.134], [3.935, 6.338, 13.207], [4.876, 0.458, 12.99], [1.11, 5.966, 12.399], [4.938, 2.265, 16.287], [2.067, 4.402, 14.033], [7.403, 4.065, 18.381], [9.07, 10.302, 12.376], [8.464, 5.389, 19.958], [4.55, 8.007, 19.843], [3.658, 0.93, 14.959]]}, "run_times": ["melt and quench of 2 cells with the learned potential PET-MAD, 64 runs (164 atoms): 2,233 to 5,214 s each on 4 vCPUs (AMD EPYC, Intel Xeon).", "r²SCAN relaxation in VASP, 128 runs (164 atoms): 1,324 to 6,794 s each on 16 vCPUs (AMD EPYC, Intel Xeon).", "HSE06 single point in VASP, 4 runs (164 atoms): 1,535 to 2,508 s each on 16 vCPUs (AMD EPYC)."]}